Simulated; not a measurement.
{"material": "amorphous SiO₂/largely crystalline HfO₂ with an oxide layer of 75% Al and 25% Ag", "family": "dipole layers between amorphous silica and largely crystalline hafnia", "design": {"dopant": "Al", "codopant": "Ag", "share": 25}, "added_cations_1e14_per_cm2": {"Ag": 1.81, "Al": 5.44}, "method": "Learned potentials made this structure. NEP89 quenched the two films, and PET-MAD relaxed them, and then, with every mass set to 25 u, melted the middle of the stack at 5000 K, held it at 3200 K for 4.5 ps, cooled it to 1400 K in 9 ps and then to 100 K, and relaxed it. r²SCAN at 500 eV (PAW, Γ point, dipole correction) then relaxed it for up to 12 steps, towards 0.12 eV/Å. Atoms tagged 0 stayed where the potentials put them, and those tagged 2 moved as one body. The undoped stacks' and crystalline oxides' values were calculated beforehand in the DFT code, with the same PAW files. A threshold shift is the vacuum step of a blank, which is the same stack with a layer of HfO₂, less this stack's.", "check_against_measurements": "This method missed its check: for six elements, differences between mean shifts were 0.32 V off, where 0.25 was allowed and predicting no change gives 0.44. That supports a large change's direction, and not its size. The other quantities are unchecked. No measured shift was compared for Ag. Measured with Al alone, in other stacks: +40 mV for each 10¹⁴/cm² (Suarez-Segovia et al., IEEE Electron Device Letters), and +0.12 V for 0.56 nm of its oxide (Zheng et al., IEEE Transactions on Electron Devices, 2022).", "limits": "There is no silicon channel, gate metal or fixed charge, and the layer was put at the interface by hand. The potentials have no explicit long-range electrostatics. PET-MAD's energies favour large dipoles more than r²SCAN's do, so it probably exaggerates differences between layers. The slab's free faces can set its gap. The melt's height is fixed by an assumed volume for each oxide, which the added thickness mostly repeats.", "note": "This is one small glass. Its step scatters from glass to glass by 0.6 to 1.2 V, depending on the layer, so only the mean of many is a prediction. A state's shares are as the DFT code divides it among the atoms, and another division would give other shares.", "zero_of_the_shifts": "The blank only adds HfO₂ to HfO₂, which should shift nothing, yet its vacuum step lies 0.26 ± 0.05 V from that of the stack with no layer, for an unknown cause. So the zero of these shifts is unsure by about that much, and those from the blank were mostly more negative than the measured ones.", "threshold_shift_of_all_cells_V": {"mean": -0.353, "standard_error": 0.078, "cells": 125, "mean_from_the_stack_with_no_layer": -0.095}, "r2SCAN": {"vacuum_step_hafnia_less_silica_eV": -0.46, "slab_gap_eV": 3.04, "highest_filled_state_shares": {"O": 0.32, "Si": 0.0, "Hf": 0.02, "Ag": 0.64, "Al": 0.01}, "lowest_empty_state_shares": {"O": 0.51, "Si": 0.07, "Hf": 0.06, "Ag": 0.36, "Al": 0.01}, "threshold_shift_V": -1.401, "largest_force_left_eV_per_angstrom": 0.076, "dopants": {"Ag": {"effective_coordination_number": 2.94, "oxygen_bond_angstrom": 2.294, "share_of_its_oxygens_on_Si": 0.57, "share_of_its_oxygens_on_Hf": 0.57}, "Al": {"effective_coordination_number": 3.97, "oxygen_bond_angstrom": 1.796, "share_of_its_oxygens_on_Si": 0.3, "share_of_its_oxygens_on_Hf": 0.6}}, "Si_O_Si_bridges": 43, "oxygens_on_one_Si": 10, "O_O_bonds": 0}, "structure_from_the_learned_potentials": {"cell_angstrom": [10.5, 10.5, 28.0], "elements": "O O O O Si O Si O O O O O Si O O Si Si Si O Si Si O O O Si O Si O O Si O O O Si O O O O O Si Si O O Si O O O O O Si Si O O O O O O Si Si O Si O O O Si Si O O Si O O Si O Hf Hf O O O O O O O O O O O O Hf O O Hf Hf O O O Hf Hf O O Hf O Hf Hf O Hf Hf Hf Hf O O Hf O Hf O O O O O O O O O O Hf O O O O Hf Hf Hf Hf O O O O Hf O Hf O O Hf O O O O Ag Al Al Al Al O Al O Al O O O O O Ag O", "tags": "010011110010000101000110111100010010000011101100100010111111000110101101212112222211122112221222111211121121112222121111211121222112122222212111111111111111111111", "positions_angstrom": [[7.958, 3.794, 7.397], [6.183, 8.405, 9.711], [5.118, 6.359, 5.097], [9.864, 5.05, 5.846], [3.044, 9.436, 9.439], [0.685, 3.059, 9.494], [3.158, 4.655, 10.48], [7.746, 9.074, 11.703], [9.252, 0.925, 7.548], [0.346, 1.408, 5.416], [4.614, 5.278, 10.814], [6.62, 9.999, 7.411], [1.799, 3.466, 8.36], [5.679, 4.941, 7.186], [5.818, 0.955, 5.238], [1.71, 7.236, 10.66], [1.825, 1.175, 6.093], [7.079, 7.838, 10.918], [1.164, 7.209, 6.304], [4.845, 2.131, 5.789], [5.746, 4.946, 5.553], [6.42, 3.601, 9.438], [7.54, 0.412, 9.844], [1.703, 10.051, 6.099], [4.01, 0.113, 12.008], [6.193, 6.968, 11.963], [1.312, 6.838, 13.764], [7.193, 4.75, 11.611], [5.318, 7.782, 7.427], [0.31, 5.913, 6.878], [3.46, 8.271, 5.752], [3.7, 1.679, 12.561], [8.858, 8.914, 8.578], [5.643, 9.071, 8.36], [3.036, 8.114, 10.368], [2.117, 8.838, 8.177], [7.311, 4.863, 5.088], [4.976, 3.59, 5.037], [1.847, 2.175, 7.381], [2.095, 8.552, 6.579], [9.478, 7.539, 9.149], [6.257, 2.4, 11.655], [8.288, 0.965, 12.418], [9.296, 1.217, 5.919], [1.396, 7.264, 12.215], [3.2, 3.743, 9.118], [4.357, 10.012, 8.678], [9.771, 6.56, 7.903], [8.333, 6.969, 10.216], [6.4, 3.652, 7.87], [5.002, 7.804, 5.827], [8.697, 2.614, 5.343], [0.339, 7.77, 9.976], [8.28, 0.032, 5.37], [10.064, 0.616, 9.848], [8.774, 2.97, 10.508], [2.568, 3.892, 11.735], [8.848, 0.054, 8.888], [7.259, 0.154, 11.49], [2.055, 5.783, 10.099], [6.719, 10.214, 5.774], [3.318, 1.574, 5.515], [5.481, 2.404, 7.299], [0.296, 2.048, 11.884], [10.184, 2.152, 10.362], [8.514, 4.124, 5.901], [2.987, 0.062, 10.678], [6.064, 8.851, 5.149], [7.22, 3.326, 10.793], [1.165, 8.221, 14.607], [1.253, 4.799, 7.61], [5.713, 5.41, 12.009], [6.293, 2.319, 21.14], [3.546, 7.216, 18.08], [7.758, 2.317, 22.532], [8.708, 1.61, 16.871], [0.062, 4.429, 19.238], [1.04, 5.82, 21.143], [1.04, 9.324, 21.139], [1.043, 2.323, 21.149], [9.016, 9.333, 20.942], [3.804, 7.573, 22.898], [5.128, 4.48, 13.241], [3.475, 3.496, 15.501], [9.893, 0.528, 14.586], [6.61, 4.065, 22.962], [3.767, 9.334, 20.943], [8.724, 1.834, 18.925], [0.806, 2.38, 16.566], [3.802, 4.071, 22.909], [5.18, 7.568, 21.433], [7.762, 5.816, 22.531], [3.767, 8.109, 16.346], [1.365, 7.572, 22.951], [9.018, 2.32, 20.95], [5.174, 0.57, 21.432], [4.061, 5.398, 15.37], [2.692, 0.526, 15.676], [7.537, 0.384, 19.191], [10.424, 0.573, 21.434], [4.875, 0.417, 19.171], [1.266, 4.117, 17.683], [0.375, 9.2, 18.723], [6.615, 7.568, 22.958], [9.197, 5.061, 15.131], [2.844, 9.249, 15.003], [7.763, 9.321, 22.528], [4.406, 2.329, 18.764], [10.234, 5.06, 16.707], [8.401, 6.906, 15.15], [2.512, 5.82, 22.528], [6.29, 9.319, 21.143], [2.511, 2.321, 22.537], [9.05, 4.072, 22.905], [10.09, 7.408, 19.211], [1.358, 0.57, 22.961], [8.144, 3.802, 18.918], [7.772, 6.256, 18.049], [2.169, 8.49, 18.588], [3.575, 9.602, 13.186], [9.049, 0.569, 22.907], [5.165, 7.779, 19.236], [2.664, 2.796, 18.261], [6.565, 4.574, 18.04], [6.607, 0.57, 22.957], [6.588, 8.952, 16.957], [3.8, 0.573, 22.905], [1.362, 4.074, 22.963], [10.427, 7.572, 21.43], [6.202, 9.494, 18.792], [6.74, 7.106, 16.236], [10.426, 4.069, 21.437], [5.129, 4.085, 19.353], [9.017, 5.822, 20.946], [9.054, 7.574, 22.899], [3.77, 5.817, 20.946], [2.511, 9.324, 22.527], [3.767, 2.325, 20.951], [5.174, 4.066, 21.437], [5.19, 5.892, 17.161], [6.291, 5.816, 21.146], [7.257, 2.488, 15.68], [2.589, 5.602, 17.268], [5.978, 2.628, 17.359], [0.072, 5.775, 13.806], [5.949, 1.926, 14.414], [9.279, 5.753, 12.028], [9.232, 5.768, 19.047], [5.21, 2.663, 13.044], [2.261, 2.212, 15.467], [10.266, 0.932, 16.239], [5.604, 10.474, 11.707], [1.993, 2.491, 12.49], [8.834, 3.118, 14.306], [9.621, 1.729, 13.367], [0.055, 9.85, 16.947], [7.312, 4.472, 16.003], [1.317, 2.439, 14.032], [2.682, 6.17, 14.24], [5.561, 6.612, 14.766], [9.192, 8.93, 14.708], [10.366, 0.659, 19.313]]}, "structure_after_r2SCAN": {"cell_angstrom": [10.5, 10.5, 28.0], "elements": "O O O O Si O Si O O O O O Si O O Si Si Si O Si Si O O O Si O Si O O Si O O O Si O O O O O Si Si O O Si O O O O O Si Si O O O O O O Si Si O Si O O O Si Si O O Si O O Si O Hf Hf O O O O O O O O O O O O Hf O O Hf Hf O O O Hf Hf O O Hf O Hf Hf O Hf Hf Hf Hf O O Hf O Hf O O O O O O O O O O Hf O O O O Hf Hf Hf Hf O O O O Hf O Hf O O Hf O O O O Ag Al Al Al Al O Al O Al O O O O O Ag O", "tags": "010011110010000101000110111100010010000011101100100010111111000110101101212112222211122112221222111211121121112222121111211121222112122222212111111111111111111111", "positions_angstrom": [[7.958, 3.794, 7.397], [6.171, 8.384, 9.703], [5.118, 6.359, 5.097], [9.864, 5.05, 5.846], [3.066, 9.379, 9.445], [0.711, 3.038, 9.494], [3.185, 4.576, 10.496], [7.787, 9.007, 11.654], [9.252, 0.925, 7.548], [0.346, 1.408, 5.416], [4.631, 5.223, 10.82], [6.62, 9.999, 7.411], [1.799, 3.466, 8.36], [5.679, 4.941, 7.186], [5.818, 0.955, 5.238], [1.733, 7.17, 10.668], [1.825, 1.175, 6.093], [7.077, 7.788, 10.894], [1.164, 7.209, 6.304], [4.845, 2.131, 5.789], [5.746, 4.946, 5.553], [6.454, 3.552, 9.437], [7.585, 0.398, 9.84], [1.703, 10.051, 6.099], [4.091, -0.02, 12.033], [6.221, 6.887, 11.936], [1.455, 6.675, 13.736], [7.237, 4.672, 11.598], [5.318, 7.782, 7.427], [0.31, 5.913, 6.878], [3.46, 8.271, 5.752], [3.815, 1.541, 12.581], [8.858, 8.914, 8.578], [5.643, 9.071, 8.36], [3.071, 8.004, 10.288], [2.117, 8.838, 8.177], [7.311, 4.863, 5.088], [4.976, 3.59, 5.037], [1.847, 2.175, 7.381], [2.095, 8.552, 6.579], [9.482, 7.532, 9.156], [6.391, 2.256, 11.636], [8.42, 0.841, 12.4], [9.296, 1.217, 5.919], [1.496, 7.272, 12.233], [3.217, 3.734, 9.087], [4.357, 10.012, 8.678], [9.771, 6.56, 7.903], [8.328, 6.925, 10.18], [6.4, 3.652, 7.87], [5.002, 7.804, 5.827], [8.697, 2.614, 5.343], [0.351, 7.711, 9.996], [8.28, 0.032, 5.37], [10.131, 0.574, 9.818], [8.837, 2.911, 10.489], [2.646, 3.725, 11.712], [8.883, 0.046, 8.89], [7.326, 0.105, 11.487], [2.033, 5.682, 10.182], [6.719, 10.214, 5.774], [3.318, 1.574, 5.515], [5.481, 2.404, 7.299], [0.393, 1.946, 11.864], [10.245, 2.101, 10.368], [8.514, 4.124, 5.901], [3.021, -0.055, 10.729], [6.064, 8.851, 5.149], [7.286, 3.254, 10.776], [1.326, 8.003, 14.672], [1.253, 4.799, 7.61], [5.752, 5.318, 12.008], [6.552, 2.022, 21.126], [3.786, 6.969, 18.084], [8.016, 2.019, 22.519], [8.9, 1.37, 16.855], [0.317, 4.144, 19.186], [1.298, 5.522, 21.129], [1.299, 9.026, 21.126], [1.301, 2.025, 21.136], [9.274, 9.035, 20.928], [4.063, 7.276, 22.885], [5.196, 4.311, 13.183], [3.559, 3.31, 15.454], [10.018, 0.279, 14.564], [6.869, 3.768, 22.948], [4.026, 9.036, 20.93], [8.994, 1.578, 18.913], [1.006, 2.069, 16.575], [4.061, 3.774, 22.896], [5.439, 7.27, 21.42], [8.021, 5.519, 22.518], [3.979, 7.786, 16.296], [1.624, 7.275, 22.938], [9.277, 2.023, 20.937], [5.433, 0.272, 21.418], [4.162, 5.222, 15.397], [2.92, 0.266, 15.684], [7.805, 0.131, 19.182], [10.683, 0.275, 21.421], [5.153, 0.124, 19.15], [1.512, 3.841, 17.636], [0.582, 8.918, 18.702], [6.874, 7.27, 22.944], [9.413, 4.808, 15.072], [3.034, 8.993, 15.013], [8.021, 9.024, 22.515], [4.64, 2.037, 18.761], [10.55, 4.754, 16.565], [8.587, 6.642, 15.126], [2.771, 5.522, 22.515], [6.548, 9.021, 21.13], [2.77, 2.023, 22.523], [9.309, 3.774, 22.892], [10.328, 7.104, 19.192], [1.617, 0.272, 22.947], [8.388, 3.567, 18.923], [8.009, 5.991, 18.033], [2.387, 8.239, 18.53], [3.691, 9.421, 13.176], [9.308, 0.272, 22.893], [5.409, 7.506, 19.224], [2.926, 2.527, 18.196], [6.79, 4.305, 18.029], [6.866, 0.272, 22.944], [6.803, 8.672, 16.959], [4.059, 0.275, 22.892], [1.62, 3.776, 22.95], [10.686, 7.275, 21.416], [6.485, 9.21, 18.807], [6.931, 6.829, 16.218], [10.685, 3.772, 21.424], [5.378, 3.778, 19.348], [9.276, 5.525, 20.932], [9.313, 7.276, 22.885], [4.028, 5.52, 20.932], [2.77, 9.027, 22.513], [4.026, 2.027, 20.938], [5.433, 3.768, 21.423], [5.417, 5.627, 17.164], [6.55, 5.518, 21.133], [7.45, 2.252, 15.658], [2.827, 5.363, 17.254], [6.184, 2.374, 17.326], [0.217, 5.604, 13.707], [6.108, 1.779, 14.383], [9.275, 5.774, 12.047], [9.439, 5.462, 19.055], [5.336, 2.518, 13.036], [2.438, 1.939, 15.456], [10.431, 0.658, 16.216], [5.673, 10.373, 11.7], [2.102, 2.328, 12.485], [9.026, 2.897, 14.28], [9.788, 1.511, 13.358], [0.21, 9.577, 16.936], [7.562, 4.218, 16.012], [1.456, 2.112, 14.026], [2.834, 5.982, 14.161], [5.743, 6.313, 14.751], [9.384, 8.663, 14.745], [10.614, 0.382, 19.297]]}, "run_times": ["melt and quench of 2 cells with the learned potential PET-MAD, 64 runs (162 atoms): 2,179 to 6,500 s each on 4 vCPUs (AMD EPYC, Intel Xeon).", "r²SCAN relaxation, 127 runs (162 atoms): 92 to 948 s each on 16 vCPUs (AMD EPYC, Intel Xeon).", "HSE06 single point, 4 runs (162 atoms): 328 to 1,134 s each on 16 vCPUs (AMD EPYC, Intel Xeon)."]}